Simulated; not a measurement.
{"formula": "Y2PtAuAl4", "space_group": "Amm2", "property": "orbital make-up of the electronic states", "method": {"name": "r²SCAN, with Löwdin's projections of the states", "program": "our DFT code", "known_error": "In our tests on 61 crystals, our DFT code and VASP agreed within 0.05 eV on a centre and 1 point on a share nine times in ten, but another choice of orbitals often changes a share by 10 to 60% of itself, and typically moves a centre by 0.1 eV, or by 0.3 for an early metal's d and 0.7 for a metal's p."}, "notes": ["Our DFT code projects the states on free atoms' orbitals, made orthogonal by Löwdin's method, and our own script averages over energy, so counts and shares are approximate.", "A shell's centre is the mean energy of the middle 80% of its filled states, over all its element's atoms, and its marks are the means around their 10% and 90% points. Its count includes its share of the bonds, so a formally empty shell has one too.", "Energies are from the Fermi level, and states are counted down to −12 eV, or −17 for Y 4d and Al 3p. A shell may have gaps between its marks, so its centre is a mean and needn't be a level. Weight in a distant band can pull a mark far out, and the centre too.", "Densities of states are of both spins, and are converged to about 5%, except beside narrow peaks and in dips. Those at the Fermi level are averaged over about 0.1 eV, so beside a steep edge they take in its tail.", "The rest of the states lies in shells that aren't named, such as most elements' outer s, or in no orbital, as between the atoms. Most metals' empty p shells aren't projected on, so their neighbours' counts and shares take in part of that weight.", "The d shell of Y is wide enough to take in part of the neighbours' states, so its weight in the filled states and at the Fermi level can be too high.", "These states are calculated without spin–orbit coupling, which would split Au 5d and Pt 5d."], "structure": {"cell": {"a": 6.857, "b": 4.329, "c": 10.29}, "sites": [["Y", "2a", 0, 0, 0], ["Y", "2b", 0.5, 0, 0.1487], ["Pt", "2a", 0, 0, 0.2826], ["Au", "2b", 0.5, 0, 0.8643], ["Al", "4c", 0.1925, 0, 0.7131], ["Al", "4c", 0.2992, 0, 0.4338]], "relaxed_in": "r²SCAN", "starting_structure": "a calculated one from the Open Quantum Materials Database"}, "values": {"filled_shells": {"Y 4d": {"electrons_per_atom": 2.2, "centre_eV": -2.57, "lower_mark_eV": -6.6, "upper_mark_eV": -0.4}, "Pt 5d": {"electrons_per_atom": 9.0, "centre_eV": -4.17, "lower_mark_eV": -5.4, "upper_mark_eV": -2.5}, "Au 5d": {"electrons_per_atom": 9.5, "centre_eV": -6.03, "lower_mark_eV": -6.9, "upper_mark_eV": -4.6}, "Al 3p": {"electrons_per_atom": 2.3, "centre_eV": -3.24, "lower_mark_eV": -7.1, "upper_mark_eV": -0.8}}, "states_at_the_fermi_level_per_eV_per_atom": 0.23, "mean_states_per_eV_per_atom_in_ranges_from_the_fermi_level": {"−1.5 to 0 eV": 0.46, "−0.3 to 0 eV": 0.24, "0 to 0.3 eV": 0.2, "0 to 1.5 eV": 0.42}, "shares_at_the_fermi_level_percent": {"Y 4d": 47, "Al 3p": 34, "Pt 5d": 5, "Au 5d": 3, "the rest": 11}, "states_at_the_fermi_level_per_eV_per_atom_of_its_element": {"Y 4d": 0.44, "Pt 5d": 0.098, "Au 5d": 0.048, "Al 3p": 0.16}}, "ground_state": {"method": "r²SCAN", "program": "our DFT code", "energy_above_hull_meV_per_atom": 9, "magnetic_order": "none"}, "notes_on_the_results": {"notes": ["Within 1.5 eV of the Fermi level the density of states, per eV and atom and averaged over about 0.1 eV, is highest (0.77) at +1.10 eV. Within 1.5 eV of the Fermi level it is lowest (0.18) at +0.25 eV."]}, "run_times": {"this_property": ["Our DFT code, r²SCAN single point with density of states (8 atoms, 405 k-points, 2,890-point k-mesh for the density of states): 37 s on 16 vCPUs (AMD EPYC)."]}}